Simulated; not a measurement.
{"material": "amorphous SiO₂/largely crystalline HfO₂ with an oxide layer of 50% Al and 50% Be, at 3.6×10¹⁴ cations/cm²", "family": "thinner and thicker dipole layers between amorphous silica and largely crystalline hafnia", "design": {"dopant": "Be", "codopant": "Al", "share": 50, "cations": 4}, "added_cations_1e14_per_cm2": {"Al": 1.81, "Be": 1.81}, "method": "Learned potentials made this structure. NEP89 quenched the two films, and PET-MAD relaxed them, and then, with every mass set to 25 u, melted the middle of the stack at 5000 K, held it at 3200 K for 4.5 ps, cooled it to 1400 K in 9 ps and then to 100 K, and relaxed it. r²SCAN at 500 eV (PAW, Γ point, dipole correction) then relaxed it for up to 12 steps, towards 0.12 eV/Å. Atoms tagged 0 stayed where the potentials put them, and those tagged 2 moved as one body. The undoped stacks' and crystalline oxides' values were calculated beforehand in the DFT code, with the same PAW files. A threshold shift is the vacuum step of a blank, which is the same stack with a layer of HfO₂, less this stack's. The blank's layer has as many cations as this one. What HSE06 adds to the blank is taken from a blank with eight. No cell was tested for whether bonds still join the silica to the hafnia.", "check_against_measurements": "At this dose the method failed its check. With La, Al and Y, mean shifts from the blank were 0.165 V off, where predicting no shift gives 0.166, though the three came out in the measured order. From the stack with no layer, which wasn't the check's zero, they were 0.05 V off. The measured values were interpolated or scaled from other doses, and the other elements and quantities are unchecked at this one. Measured with Al alone, in other stacks: +40 mV for each 10¹⁴/cm² (Suarez-Segovia et al., IEEE Electron Device Letters), and +0.12 V for 0.56 nm of its oxide (Zheng et al., IEEE Transactions on Electron Devices, 2022). No measured shift was compared for Be.", "limits": "There is no silicon channel, gate metal or fixed charge, and the layer was put at the interface by hand. The potentials have no explicit long-range electrostatics. PET-MAD's energies favour large dipoles more than r²SCAN's do, so it probably exaggerates differences between layers. The slab's free faces can set its gap. The melt's height is fixed by an assumed volume for each oxide, which the added thickness mostly repeats.", "note": "This is one small glass. Its step scatters from glass to glass by 0.6 to 1.2 V, depending on the layer, so only the mean of many is a prediction. A state's shares are as the DFT code divides it among the atoms, and another division would give other shares.", "zero_of_the_shifts": "The blank only adds HfO₂ to HfO₂, which should shift nothing, yet its vacuum step lies 0.21 ± 0.05 V from that of the stack with no layer, for an unknown cause. So the zero of these shifts is unsure by about that much, and those from the blank were mostly more negative than the measured ones.", "threshold_shift_of_all_cells_V": {"mean": 0.135, "standard_error": 0.071, "cells": 126, "mean_from_the_stack_with_no_layer": 0.341}, "r2SCAN": {"vacuum_step_hafnia_less_silica_eV": -1.242, "slab_gap_eV": 4.467, "highest_filled_state_shares": {"O": 0.95, "Si": 0.0, "Hf": 0.04, "Al": 0.0, "Be": 0.0}, "lowest_empty_state_shares": {"O": 0.4, "Si": 0.0, "Hf": 0.6, "Al": 0.0, "Be": 0.0}, "threshold_shift_V": -0.623, "largest_force_left_eV_per_angstrom": 0.398, "dopants": {"Al": {"effective_coordination_number": 4.34, "oxygen_bond_angstrom": 1.797, "share_of_its_oxygens_on_Si": 0.25, "share_of_its_oxygens_on_Hf": 0.75}, "Be": {"effective_coordination_number": 3.46, "oxygen_bond_angstrom": 1.601, "share_of_its_oxygens_on_Si": 0.17, "share_of_its_oxygens_on_Hf": 0.83}}, "Si_O_Si_bridges": 46, "oxygens_on_one_Si": 5, "O_O_bonds": 0}, "structure_from_the_learned_potentials": {"cell_angstrom": [10.5, 10.5, 27.0], "elements": "O Si O O Si Si O O O O O Si O Si O Si O O Si O O O O Si Si O Si O Si O Si O O O Si Si O O Si O O O Si O Si O Si Si Si O O O Si Si O O O Si O O O O O O O Si O O O O O O O O O Hf Hf O O O O O O O O Hf O O O O O O O Hf O O O O O O Hf Hf O O O O Hf O Hf Hf O O O Hf Hf O O O O Hf O O O Hf O Hf O O O Hf Hf Hf O Hf O Hf O Hf Hf Hf Hf O O Hf Al O Be O O O Be O Al", "tags": "100000110010011000101101101111001010101110010001001100001110001000001010212211122222122112221212211112211111122111121221112122222222221111221111111111111", "positions_angstrom": [[8.387, 9.458, 9.563], [5.124, 1.172, 6.157], [5.323, 3.706, 8.495], [8.865, 1.651, 5.86], [7.66, 2.62, 6.379], [10.136, 1.412, 6.83], [7.387, 1.7, 12.433], [3.592, 0.571, 10.336], [8.237, 4.099, 6.126], [4.528, 6.225, 8.501], [10.23, 6.292, 15.87], [8.641, 9.618, 7.987], [7.549, 8.554, 5.135], [3.232, 1.186, 11.808], [7.53, 2.857, 16.532], [0.167, 6.698, 8.521], [8.772, 8.165, 7.285], [3.753, 8.69, 8.962], [2.85, 9.957, 9.387], [9.89, 0.076, 7.708], [9.641, 4.287, 10.119], [3.269, 8.964, 17.45], [0.75, 8.021, 7.725], [9.24, 7.705, 12.472], [1.479, 9.281, 12.059], [2.434, 0.303, 8.02], [7.235, 8.802, 10.499], [7.965, 7.786, 11.5], [2.2, 3.72, 10.77], [3.303, 4.426, 9.874], [5.025, 7.752, 8.545], [9.002, 6.321, 5.316], [6.064, 1.842, 10.232], [10.246, 2.674, 7.858], [9.04, 1.785, 12.274], [6.013, 2.256, 8.692], [9.557, 0.524, 13.14], [3.163, 4.462, 7.097], [10.172, 2.817, 9.567], [1.296, 4.871, 11.476], [6.463, 9.959, 11.328], [3.552, 1.296, 5.776], [1.809, 5.321, 6.795], [1.963, 0.352, 12.359], [9.44, 5.14, 6.345], [1.423, 5.681, 8.348], [2.34, 0.419, 6.411], [10.352, 5.439, 11.033], [8.935, 7.883, 5.676], [7.305, 10.165, 7.262], [1.804, 9.225, 10.432], [9.562, 3.166, 12.937], [4.047, 4.688, 8.489], [1.264, 8.144, 6.176], [5.156, 1.198, 7.795], [0.493, 4.634, 6.075], [6.191, 7.945, 9.638], [6.183, 1.022, 11.614], [9.418, 1.783, 10.626], [9.471, 5.82, 7.822], [0.996, 1.225, 6.005], [10.416, 8.448, 5.272], [9.712, 6.079, 12.448], [2.024, 6.709, 5.929], [6.22, 2.295, 5.667], [6.49, 9.203, 6.214], [7.465, 2.416, 7.983], [5.609, 8.139, 7.069], [10.371, 6.792, 10.101], [2.268, 9.375, 5.888], [1.255, 2.743, 9.896], [5.518, 10.246, 5.479], [4.497, 5.071, 21.815], [2.692, 2.064, 14.392], [6.982, 10.32, 20.047], [8.456, 3.32, 21.434], [4.209, 3.38, 17.754], [2.234, 3.474, 17.151], [7.964, 5.05, 14.856], [1.732, 3.317, 20.048], [4.499, 8.569, 21.812], [6.979, 3.321, 20.052], [9.704, 3.329, 19.847], [4.5, 1.57, 21.812], [5.956, 0.368, 16.089], [5.867, 5.071, 20.342], [4.457, 10.322, 19.855], [5.065, 3.451, 15.88], [5.786, 6.741, 16.383], [1.732, 6.817, 20.051], [2.057, 1.565, 21.862], [9.752, 1.572, 21.8], [8.31, 5.003, 17.72], [0.618, 5.068, 20.334], [3.307, 5.398, 17.815], [7.311, 8.571, 21.863], [2.056, 5.065, 21.864], [0.379, 1.663, 18.155], [5.847, 8.61, 18.08], [5.526, 1.677, 18.322], [10.071, 10.358, 17.528], [0.621, 8.566, 20.331], [4.453, 6.822, 19.856], [5.714, 4.778, 18.206], [10.055, 3.027, 15.965], [8.264, 7.834, 16.676], [4.419, 1.405, 14.933], [1.295, 4.409, 14.837], [9.483, 6.654, 17.811], [0.622, 1.566, 20.331], [7.312, 1.569, 21.862], [8.734, 0.131, 15.842], [1.175, 0.193, 16.221], [1.497, 2.162, 15.936], [6.679, 4.719, 16.348], [2.057, 8.568, 21.862], [0.041, 8.814, 15.332], [6.981, 6.82, 20.052], [1.734, 10.318, 20.046], [9.785, 4.441, 14.446], [2.106, 8.526, 13.336], [3.524, 1.431, 16.827], [9.75, 5.072, 21.808], [9.178, 3.057, 17.811], [9.752, 8.569, 21.803], [8.458, 6.818, 21.435], [4.452, 3.326, 19.857], [9.704, 6.821, 19.846], [7.31, 5.07, 21.865], [3.202, 3.316, 21.441], [8.458, 10.319, 21.432], [5.869, 1.57, 20.34], [9.708, 10.321, 19.846], [3.204, 10.316, 21.438], [8.722, 8.159, 13.952], [2.176, 8.949, 15.37], [0.112, 8.504, 18.188], [4.191, 7.128, 17.584], [3.204, 6.816, 21.441], [5.87, 8.571, 20.34], [4.664, 10.418, 17.67], [3.768, 10.063, 14.96], [0.424, 5.204, 18.174], [1.66, 5.372, 16.528], [7.432, 1.117, 16.607], [4.78, 1.125, 12.564], [9.431, 7.645, 15.391], [2.677, 7.06, 15.988], [10.416, 8.744, 12.072], [2.964, 2.769, 11.808], [6.745, 7.834, 16.95], [8.431, 1.146, 18.058], [9.409, 9.859, 14.417]]}, "structure_after_r2SCAN": {"cell_angstrom": [10.5, 10.5, 27.0], "elements": "O Si O O Si Si O O O O O Si O Si O Si O O Si O O O O Si Si O Si O Si O Si O O O Si Si O O Si O O O Si O Si O Si Si Si O O O Si Si O O O Si O O O O O O O Si O O O O O O O O O Hf Hf O O O O O O O O Hf O O O O O O O Hf O O O O O O Hf Hf O O O O Hf O Hf Hf O O O Hf Hf O O O O Hf O O O Hf O Hf O O O Hf Hf Hf O Hf O Hf O Hf Hf Hf Hf O O Hf Al O Be O O O Be O Al", "tags": "100000110010011000101101101111001010101110010001001100001110001000001010212211122222122112221212211112211111122111121221112122222222221111221111111111111", "positions_angstrom": [[8.415, 9.429, 9.558], [5.124, 1.172, 6.157], [5.323, 3.706, 8.495], [8.865, 1.651, 5.86], [7.66, 2.62, 6.379], [10.136, 1.412, 6.83], [7.422, 1.718, 12.324], [3.511, 0.497, 10.548], [8.237, 4.099, 6.126], [4.528, 6.225, 8.501], [10.688, 6.165, 15.451], [8.641, 9.618, 7.987], [7.549, 8.554, 5.135], [3.114, 1.16, 12.13], [8.041, 2.66, 16.129], [0.167, 6.698, 8.521], [8.772, 8.165, 7.285], [3.753, 8.69, 8.962], [2.87, 9.99, 9.419], [9.89, 0.076, 7.708], [9.629, 4.215, 10.043], [3.705, 8.542, 17.328], [0.75, 8.021, 7.725], [9.282, 7.544, 12.363], [1.5, 9.222, 11.894], [2.434, 0.303, 8.02], [7.27, 8.746, 10.475], [8.007, 7.677, 11.414], [2.221, 3.636, 10.743], [3.306, 4.374, 9.855], [5.025, 7.752, 8.545], [9.002, 6.321, 5.316], [6.052, 1.775, 10.192], [10.246, 2.674, 7.858], [9.064, 1.626, 12.08], [6.013, 2.256, 8.692], [9.452, 0.293, 12.876], [3.163, 4.462, 7.097], [10.182, 2.748, 9.524], [1.304, 4.824, 11.385], [6.54, 9.902, 11.329], [3.552, 1.296, 5.776], [1.809, 5.321, 6.795], [1.678, 0.316, 12.263], [9.44, 5.14, 6.345], [1.423, 5.681, 8.348], [2.34, 0.419, 6.411], [10.371, 5.358, 10.907], [8.935, 7.883, 5.676], [7.305, 10.165, 7.262], [1.703, 9.198, 10.268], [9.804, 2.931, 12.66], [4.047, 4.688, 8.489], [1.264, 8.144, 6.176], [5.156, 1.198, 7.795], [0.493, 4.634, 6.075], [6.206, 7.924, 9.616], [6.226, 0.962, 11.549], [9.367, 1.653, 10.435], [9.471, 5.82, 7.822], [0.996, 1.225, 6.005], [10.416, 8.448, 5.272], [9.736, 5.928, 12.329], [2.024, 6.709, 5.929], [6.22, 2.295, 5.667], [6.49, 9.203, 6.214], [7.465, 2.416, 7.983], [5.609, 8.139, 7.069], [10.351, 6.765, 10.08], [2.268, 9.375, 5.888], [1.252, 2.669, 9.89], [5.518, 10.246, 5.479], [5.058, 4.805, 21.323], [3.048, 1.472, 13.931], [7.542, 10.054, 19.556], [9.017, 3.055, 20.942], [4.578, 3.258, 17.316], [2.757, 3.334, 16.377], [8.433, 4.927, 14.5], [2.293, 3.051, 19.557], [5.06, 8.303, 21.32], [7.54, 3.056, 19.56], [10.265, 3.063, 19.355], [5.061, 1.304, 21.32], [6.427, 0.236, 15.556], [6.428, 4.805, 19.85], [5.018, 10.056, 19.363], [5.505, 3.179, 15.442], [6.28, 6.489, 15.919], [2.293, 6.551, 19.559], [2.618, 1.299, 21.37], [10.312, 1.306, 21.309], [8.744, 4.8, 17.315], [1.179, 4.802, 19.842], [3.671, 5.144, 17.434], [7.872, 8.306, 21.371], [2.617, 4.799, 21.372], [0.946, 1.475, 17.627], [6.341, 8.385, 17.575], [6.263, 1.219, 17.78], [10.475, 10.104, 17.167], [1.182, 8.3, 19.84], [5.014, 6.557, 19.364], [6.123, 4.598, 17.731], [10.63, 2.852, 15.49], [8.727, 7.628, 16.378], [4.977, 1.272, 14.672], [1.713, 4.467, 14.183], [9.966, 6.408, 17.382], [1.183, 1.301, 19.839], [7.873, 1.304, 21.37], [9.039, -0.081, 15.704], [1.689, -0.172, 15.99], [1.908, 1.77, 15.614], [7.179, 4.491, 15.919], [2.618, 8.302, 21.37], [0.35, 8.695, 14.913], [7.542, 6.554, 19.56], [2.295, 10.052, 19.554], [10.234, 4.297, 14.003], [2.469, 8.511, 13.0], [3.972, 1.3, 16.558], [10.311, 4.807, 21.316], [9.729, 2.91, 17.34], [10.313, 8.303, 21.311], [9.018, 6.553, 20.944], [5.013, 3.06, 19.365], [10.265, 6.555, 19.355], [7.871, 4.804, 21.373], [3.763, 3.05, 20.949], [9.019, 10.053, 20.94], [6.43, 1.304, 19.848], [10.268, 10.055, 19.355], [3.765, 10.05, 20.946], [8.804, 7.992, 13.843], [2.547, 8.694, 15.014], [0.628, 8.234, 17.721], [4.693, 6.805, 17.186], [3.765, 6.55, 20.949], [6.431, 8.305, 19.848], [5.012, 10.036, 17.107], [4.242, 9.788, 15.067], [0.871, 4.867, 17.659], [2.09, 5.207, 15.959], [7.691, 0.991, 16.579], [4.894, 1.059, 12.531], [9.794, 7.499, 15.081], [3.199, 6.839, 15.535], [10.531, 8.518, 12.067], [2.958, 2.745, 11.826], [7.202, 7.601, 16.484], [8.992, 1.085, 17.81], [9.532, 9.685, 14.193]]}, "run_times": ["melt and quench of 2 cells with the learned potential PET-MAD, 64 runs (153 atoms): 2,022 to 5,559 s each on 4 vCPUs (AMD EPYC, Intel Xeon).", "r²SCAN relaxation, 128 runs (153 atoms): 87 to 717 s each on 16 vCPUs (AMD EPYC, Intel Xeon).", "HSE06 single point, 4 runs (153 atoms): 352 to 826 s each on 16 vCPUs (AMD EPYC, Intel Xeon)."]}